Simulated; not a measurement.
{"material": "amorphous SiO₂/largely crystalline HfO₂ with an oxide layer of 50% Ba and 50% Rb", "family": "dipole layers between amorphous silica and largely crystalline hafnia", "design": {"dopant": "Ba", "codopant": "Rb", "share": 50}, "added_cations_1e14_per_cm2": {"Ba": 3.63, "Rb": 3.63}, "method": "Learned potentials made this structure. NEP89 quenched the two films, and PET-MAD relaxed them, and then, with every mass set to 25 u, melted the middle of the stack at 5000 K, held it at 3200 K for 4.5 ps, cooled it to 1400 K in 9 ps and then to 100 K, and relaxed it. r²SCAN at 500 eV (PAW, Γ point, dipole correction) then relaxed it for up to 12 steps, towards 0.12 eV/Å. Atoms tagged 0 stayed where the potentials put them, and those tagged 2 moved as one body. The undoped stacks' and crystalline oxides' values were calculated beforehand in the DFT code, with the same PAW files. A threshold shift is the vacuum step of a blank, which is the same stack with a layer of HfO₂, less this stack's.", "check_against_measurements": "This method missed its check: for six elements, differences between mean shifts were 0.32 V off, where 0.25 was allowed and predicting no change gives 0.44. That supports a large change's direction, and not its size. The other quantities are unchecked. No measured shift was compared for Ba. No measured shift was compared for Rb.", "limits": "There is no silicon channel, gate metal or fixed charge, and the layer was put at the interface by hand. The potentials have no explicit long-range electrostatics. PET-MAD's energies favour large dipoles more than r²SCAN's do, so it probably exaggerates differences between layers. The slab's free faces can set its gap. The melt's height is fixed by an assumed volume for each oxide, which the added thickness mostly repeats.", "note": "This is one small glass. Its step scatters from glass to glass by 0.6 to 1.2 V, depending on the layer, so only the mean of many is a prediction. A state's shares are as the DFT code divides it among the atoms, and another division would give other shares.", "zero_of_the_shifts": "The blank only adds HfO₂ to HfO₂, which should shift nothing, yet its vacuum step lies 0.26 ± 0.05 V from that of the stack with no layer, for an unknown cause. So the zero of these shifts is unsure by about that much, and those from the blank were mostly more negative than the measured ones.", "threshold_shift_of_all_cells_V": {"mean": -1.64, "standard_error": 0.106, "cells": 126, "mean_from_the_stack_with_no_layer": -1.378}, "r2SCAN": {"vacuum_step_hafnia_less_silica_eV": 1.346, "slab_gap_eV": 3.334, "highest_filled_state_shares": {"Si": 0.0, "O": 0.96, "Hf": 0.04, "Ba": 0.0, "Rb": 0.0}, "lowest_empty_state_shares": {"Si": 0.29, "O": 0.65, "Hf": 0.0, "Ba": 0.05, "Rb": 0.02}, "threshold_shift_V": -1.743, "largest_force_left_eV_per_angstrom": 0.066, "dopants": {"Ba": {"effective_coordination_number": 5.66, "oxygen_bond_angstrom": 2.682, "share_of_its_oxygens_on_Si": 0.68, "share_of_its_oxygens_on_Hf": 0.42}, "Rb": {"effective_coordination_number": 5.46, "oxygen_bond_angstrom": 2.909, "share_of_its_oxygens_on_Si": 0.73, "share_of_its_oxygens_on_Hf": 0.41}}, "Si_O_Si_bridges": 42, "oxygens_on_one_Si": 13, "O_O_bonds": 0}, "structure_from_the_learned_potentials": {"cell_angstrom": [10.5, 10.5, 31.0], "elements": "Si O O Si Si Si Si O O Si Si O Si O O O O O O Si O O Si O O O O Si O Si O Si O O O O O O Si O O O Si O Si O Si Si O Si O Si Si O O Si O O O O O O O Si O Si O O O O O O O O O O Hf O O O O O O Hf Hf O Hf Hf Hf Hf O Hf O O Hf Hf Hf O O O O O O Hf Hf O O O O O O O Hf O O Hf O O O O O Hf O Hf O O O O O O O Hf O Hf O Hf Hf O O O Hf O Hf Hf Ba Rb O Rb O Ba O Ba Rb O O Ba O Rb", "tags": "11100111110010101000110110011010100010101011100001110010100110110111010111121121121111111211121121112122112111212211122121112212122112112111221111111111111111", "positions_angstrom": [[0.738, 0.813, 13.963], [4.412, 0.39, 12.464], [7.44, 4.692, 11.13], [3.596, 3.694, 6.855], [5.059, 10.08, 8.675], [9.637, 5.888, 15.085], [9.404, 7.882, 12.935], [2.33, 0.647, 13.756], [0.588, 2.018, 14.955], [9.063, 9.984, 15.04], [6.963, 6.134, 8.442], [6.933, 4.547, 8.733], [0.444, 10.205, 11.36], [4.485, 0.013, 5.464], [4.168, 9.763, 15.008], [4.47, 0.942, 7.979], [2.069, 10.237, 11.095], [0.477, 1.61, 8.122], [4.698, 9.013, 7.527], [1.615, 8.083, 7.314], [4.985, 4.279, 13.569], [10.315, 5.848, 9.568], [4.222, 6.594, 6.808], [0.776, 4.77, 11.699], [9.273, 3.483, 10.226], [10.227, 4.294, 7.464], [6.672, 10.283, 8.841], [3.934, 0.51, 14.07], [4.436, 1.868, 14.798], [5.058, 1.201, 6.461], [8.341, 6.477, 15.841], [3.952, 9.093, 6.063], [10.113, 10.449, 9.993], [4.401, 7.62, 5.527], [2.312, 8.982, 6.104], [0.42, 6.954, 7.241], [8.351, 0.795, 14.507], [8.428, 6.353, 7.74], [4.515, 3.257, 9.941], [5.656, 6.439, 7.55], [10.487, 8.725, 11.962], [4.059, 3.789, 8.402], [3.564, 0.453, 11.069], [3.589, 1.952, 10.449], [7.577, 3.475, 9.788], [4.502, 2.638, 6.011], [7.608, 0.792, 7.942], [0.862, 3.185, 7.939], [8.03, 2.126, 8.814], [7.15, 6.254, 11.283], [0.097, 0.859, 12.442], [0.116, 4.36, 10.337], [9.959, 5.845, 7.98], [2.048, 3.235, 6.839], [8.323, 7.169, 11.963], [10.395, 0.1, 8.376], [6.898, 6.978, 9.825], [1.39, 3.783, 9.366], [3.802, 5.15, 6.206], [4.38, 9.868, 10.115], [3.264, 6.128, 12.777], [8.996, 0.065, 7.513], [1.906, 6.165, 18.178], [4.589, 5.306, 12.409], [0.916, 9.347, 8.115], [0.582, 5.411, 17.582], [6.054, 2.742, 10.218], [5.777, 6.42, 12.133], [6.688, 1.162, 6.626], [10.221, 6.821, 13.824], [2.917, 7.122, 7.722], [9.546, 4.381, 14.629], [4.926, 0.384, 19.605], [1.229, 3.756, 21.07], [9.008, 9.878, 16.636], [6.728, 0.262, 25.536], [4.981, 3.652, 15.541], [0.235, 1.083, 18.384], [8.658, 6.039, 23.895], [6.554, 2.023, 20.775], [4.144, 6.568, 19.485], [9.922, 3.998, 23.154], [6.908, 3.968, 15.806], [7.846, 3.601, 20.242], [9.349, 10.192, 18.828], [9.154, 7.64, 21.755], [3.77, 5.122, 17.969], [5.799, 6.45, 20.565], [0.089, 2.375, 22.174], [5.255, 5.839, 24.405], [8.595, 5.242, 21.052], [5.53, 2.338, 22.678], [6.557, 8.353, 21.249], [3.568, 9.43, 24.363], [6.699, 10.32, 20.633], [10.323, 5.927, 22.511], [7.594, 7.617, 23.189], [1.218, 9.018, 20.85], [5.837, 4.418, 20.291], [2.834, 1.484, 18.83], [6.64, 4.84, 25.379], [3.256, 7.443, 21.825], [0.36, 7.54, 23.659], [5.488, 9.881, 24.345], [2.824, 10.369, 20.134], [9.6, 5.665, 18.18], [7.402, 2.705, 23.446], [7.204, 6.64, 19.061], [9.58, 2.541, 20.424], [6.123, 6.168, 22.591], [1.98, 2.502, 23.28], [3.821, 10.176, 21.79], [2.732, 0.574, 23.108], [6.053, 7.91, 24.515], [0.523, 6.345, 20.554], [9.164, 6.866, 19.773], [3.298, 4.681, 16.018], [6.373, 0.294, 22.728], [4.614, 4.126, 23.382], [7.757, 3.76, 18.34], [3.501, 6.57, 24.907], [2.79, 4.013, 22.35], [3.963, 2.486, 21.414], [1.251, 2.674, 19.342], [8.536, 9.296, 23.807], [9.88, 0.83, 23.251], [0.799, 3.802, 17.728], [8.892, 2.426, 25.485], [7.413, 0.011, 18.773], [1.828, 5.665, 22.873], [4.448, 1.316, 23.932], [2.203, 7.398, 20.077], [5.426, 5.927, 17.045], [8.17, 0.955, 24.366], [9.929, 8.356, 18.768], [10.217, 9.348, 22.422], [8.294, 4.082, 24.58], [2.758, 8.922, 18.762], [8.887, 10.166, 20.856], [1.458, 1.096, 21.166], [2.451, 7.698, 23.663], [1.446, 9.629, 23.412], [7.312, 5.409, 17.218], [4.708, 2.457, 19.473], [2.157, 6.769, 10.727], [7.73, 3.034, 13.195], [8.555, 8.804, 13.962], [6.123, 8.962, 16.92], [4.877, 3.259, 17.621], [1.611, 4.15, 14.004], [0.226, 9.935, 14.683], [2.102, 0.062, 16.77], [2.852, 7.386, 15.172], [3.116, 3.881, 19.41], [0.508, 5.948, 16.035], [9.031, 2.41, 16.461], [4.229, 4.541, 10.94], [7.074, 10.118, 11.812]]}, "structure_after_r2SCAN": {"cell_angstrom": [10.5, 10.5, 31.0], "elements": "Si O O Si Si Si Si O O Si Si O Si O O O O O O Si O O Si O O O O Si O Si O Si O O O O O O Si O O O Si O Si O Si Si O Si O Si Si O O Si O O O O O O O Si O Si O O O O O O O O O O Hf O O O O O O Hf Hf O Hf Hf Hf Hf O Hf O O Hf Hf Hf O O O O O O Hf Hf O O O O O O O Hf O O Hf O O O O O Hf O Hf O O O O O O O Hf O Hf O Hf Hf O O O Hf O Hf Hf Ba Rb O Rb O Ba O Ba Rb O O Ba O Rb", "tags": "11100111110010101000110110011010100010101011100001110010100110110111010111121121121111111211121121112122112111212211122121112212122112112111221111111111111111", "positions_angstrom": [[0.68, 0.783, 13.964], [4.364, 0.399, 12.472], [7.44, 4.696, 11.118], [3.596, 3.694, 6.855], [5.059, 10.08, 8.675], [9.602, 5.856, 15.04], [9.369, 7.882, 12.927], [2.261, 0.56, 13.734], [0.558, 1.982, 14.965], [8.968, 9.976, 15.0], [6.963, 6.134, 8.442], [6.933, 4.547, 8.733], [0.426, 10.218, 11.359], [4.485, 0.013, 5.464], [4.134, 9.764, 15.012], [4.47, 0.942, 7.979], [2.046, 10.247, 11.06], [0.477, 1.61, 8.122], [4.698, 9.013, 7.527], [1.615, 8.083, 7.314], [4.915, 4.315, 13.598], [10.316, 5.848, 9.562], [4.222, 6.594, 6.808], [0.778, 4.79, 11.694], [9.275, 3.492, 10.219], [10.227, 4.294, 7.464], [6.672, 10.283, 8.841], [3.864, 0.507, 14.081], [4.318, 1.9, 14.765], [5.058, 1.201, 6.461], [8.283, 6.419, 15.773], [3.952, 9.093, 6.063], [10.104, 10.45, 9.984], [4.401, 7.62, 5.527], [2.312, 8.982, 6.104], [0.42, 6.954, 7.241], [8.298, 0.784, 14.399], [8.428, 6.353, 7.74], [4.514, 3.267, 9.949], [5.656, 6.439, 7.55], [10.463, 8.737, 11.956], [4.059, 3.789, 8.402], [3.544, 0.463, 11.067], [3.582, 1.963, 10.447], [7.577, 3.482, 9.792], [4.502, 2.638, 6.011], [7.608, 0.792, 7.942], [0.862, 3.185, 7.939], [8.03, 2.126, 8.814], [7.135, 6.255, 11.282], [0.063, 0.87, 12.427], [0.122, 4.366, 10.338], [9.959, 5.845, 7.98], [2.048, 3.235, 6.839], [8.323, 7.168, 11.92], [10.395, 0.1, 8.376], [6.867, 6.971, 9.821], [1.39, 3.783, 9.366], [3.802, 5.15, 6.206], [4.368, 9.884, 10.108], [3.243, 6.168, 12.756], [8.996, 0.065, 7.513], [1.804, 6.101, 18.183], [4.562, 5.322, 12.413], [0.916, 9.347, 8.115], [0.485, 5.368, 17.562], [6.054, 2.744, 10.215], [5.777, 6.411, 12.15], [6.688, 1.162, 6.626], [10.194, 6.822, 13.799], [2.917, 7.122, 7.722], [9.524, 4.358, 14.549], [4.794, 0.305, 19.602], [1.076, 3.687, 21.061], [8.874, 9.901, 16.591], [6.571, 0.188, 25.523], [4.914, 3.656, 15.592], [0.116, 1.039, 18.347], [8.501, 5.965, 23.883], [6.404, 1.978, 20.78], [4.039, 6.535, 19.449], [9.765, 3.924, 23.142], [6.86, 3.896, 15.804], [7.707, 3.533, 20.214], [9.213, 10.193, 18.882], [8.999, 7.569, 21.743], [3.678, 5.059, 18.007], [5.683, 6.39, 20.537], [-0.065, 2.301, 22.172], [5.098, 5.765, 24.392], [8.417, 5.184, 21.016], [5.368, 2.281, 22.689], [6.427, 8.289, 21.203], [3.411, 9.356, 24.351], [6.557, 10.272, 20.64], [10.166, 5.853, 22.503], [7.437, 7.543, 23.177], [1.065, 8.953, 20.82], [5.687, 4.361, 20.181], [2.706, 1.411, 18.804], [6.483, 4.766, 25.367], [3.109, 7.356, 21.807], [0.203, 7.466, 23.647], [5.331, 9.807, 24.332], [2.683, 10.307, 20.121], [9.506, 5.682, 18.132], [7.245, 2.631, 23.433], [7.078, 6.591, 19.009], [9.429, 2.457, 20.408], [5.961, 6.098, 22.562], [1.823, 2.428, 23.268], [3.66, 10.097, 21.779], [2.575, 0.5, 23.095], [5.896, 7.835, 24.503], [0.371, 6.29, 20.537], [9.024, 6.83, 19.759], [3.189, 4.629, 16.055], [6.216, 0.22, 22.716], [4.457, 4.052, 23.37], [7.715, 3.735, 18.316], [3.344, 6.496, 24.895], [2.631, 3.945, 22.34], [3.814, 2.416, 21.402], [1.125, 2.606, 19.333], [8.379, 9.222, 23.794], [9.723, 0.756, 23.238], [0.653, 3.758, 17.726], [8.735, 2.352, 25.472], [7.294, 0.036, 18.778], [1.671, 5.591, 22.86], [4.291, 1.242, 23.919], [2.059, 7.332, 20.08], [5.344, 5.79, 16.97], [8.013, 0.88, 24.353], [9.718, 8.346, 18.747], [10.059, 9.268, 22.445], [8.137, 4.007, 24.568], [2.624, 8.852, 18.753], [8.73, 10.117, 20.876], [1.313, 1.041, 21.129], [2.294, 7.624, 23.65], [1.289, 9.555, 23.399], [7.26, 5.37, 17.192], [4.576, 2.378, 19.474], [2.05, 6.886, 10.829], [7.603, 3.079, 13.231], [8.477, 8.783, 13.927], [6.037, 8.938, 16.97], [4.779, 3.175, 17.619], [1.6, 4.104, 14.023], [0.132, 9.908, 14.656], [1.956, -0.071, 16.782], [2.987, 7.302, 15.242], [2.979, 3.808, 19.401], [0.456, 5.909, 16.009], [8.963, 2.36, 16.449], [4.241, 4.552, 10.939], [7.074, 10.237, 11.898]]}, "run_times": ["melt and quench of 2 cells with the learned potential PET-MAD, 64 runs (158 atoms): 2,030 to 7,822 s each on 4 vCPUs (AMD EPYC, Intel Xeon).", "r²SCAN relaxation, 126 runs (158 atoms): 132 to 1,208 s each on 16 vCPUs (AMD EPYC, Intel Xeon).", "HSE06 single point, 4 runs (158 atoms): 403 to 913 s each on 16 vCPUs (AMD EPYC, Intel Xeon)."]}